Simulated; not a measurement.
{"series": "A surface atom desorbs with its end groups (the atom's end groups: F₂; the atom's bonds to the solid: 2; the earlier steps: 1 × F₂; what leaves with it: F₂)", "what_changes": "the surface and its site", "about": "These values are gathered from the members' own records, and the series may have further members that aren't given here. A pair of members is compared in the methods that have both. The methods disagree on it if two put it in opposite orders, each by more than any stated margin, and it's otherwise too close to tell if one is within that margin. Signs are counted likewise. A percentage is null where the mean size is within the margin. Agreement between methods doesn't show that they're right.", "quantities": [{"quantity": "the barrier from the lowest earlier minimum on the surface to the saddle, in eV", "methods_and_checks": [{"for": ["Si(100)-(2×1), with one F on each dimer atom; site 1; (*Si)₂SiF₂"], "about": "Plane-wave PAW DFT on slabs in the DFT code, with no zero-point terms. A learned potential proposed the structures, r²SCAN+rVV10 converged them, and any other method is a single point on those. Against seven measured activation energies of eliminations from silanes, halodisilanes and germanes in the gas, r²SCAN+rVV10 with zero-point terms was off by 0.18 eV on average (8%), and missed our mark on the changes between like reactions (0.28 eV off, or about 100% of their mean size). On those molecules ωB97M-V (7%) and CCSD(T) (5%) met our marks. Taking SiF₂, SiCl₂, GeCl₂ or GeBr₂ out of a whole dimer on a perfect (100) terrace needed about twice the energy that their measured desorption temperatures imply (2.1 eV or 93% more, for an assumed prefactor of 10¹⁴ per second), which missed our mark, so a real face probably loses them by another route. RPBE has no dispersion term, so can put a state that dispersion binds, as it does a large adsorbed molecule, far too high. The methods' agreement is therefore also counted without it. A value “on a cluster” is a hybrid's on the slab, corrected to the named method on a cluster that is cut from it, and so isn't independent of that hybrid's."}, {"for": ["Si(111), with one F on each top Si atom; site 1; (*Si)₂SiF₂", "Si₀.₅Ge₀.₅(100)-(2×1), with one F on each dimer atom; site 1; (*Ge)₂GeF₂", "Si₀.₅Ge₀.₅(100)-(2×1), with one F on each dimer atom; site 2; (*Ge)(*Si)SiF₂", "Si₀.₅Ge₀.₅(100)-(2×1), with one F on each dimer atom; site 3; (*Si)₂GeF₂", "Si₀.₅Ge₀.₅(100)-(2×1), with one F on each dimer atom; site 4; (*Ge)₂SiF₂"], "about": "Plane-wave PAW DFT on slabs in the DFT code, with no zero-point terms. A learned potential proposed the structures, r²SCAN+rVV10 converged them, and any other method is a single point on those. Against seven measured activation energies of eliminations from silanes, halodisilanes and germanes in the gas, r²SCAN+rVV10 with zero-point terms was off by 0.18 eV on average (8%), and missed our mark on the changes between like reactions (0.28 eV off, or about 100% of their mean size). On those molecules ωB97M-V (7%) and CCSD(T) (5%) met our marks. Taking SiF₂, SiCl₂, GeCl₂ or GeBr₂ out of a whole dimer on a perfect (100) terrace needed about twice the energy that their measured desorption temperatures imply (2.1 eV or 93% more, for an assumed prefactor of 10¹⁴ per second), which missed our mark, so a real face probably loses them by another route. RPBE has no dispersion term, so can put a state that dispersion binds, as it does a large adsorbed molecule, far too high. The methods' agreement is therefore also counted without it."}], "members": [{"member": "Si(100)-(2×1), with one F on each dimer atom; site 1; (*Si)₂SiF₂", "note": "Its own record lists a doubt. Its saddle is very loose, or another motion's.", "r²SCAN+rVV10": 2.97, "HSE06-D3(BJ)": 2.91, "rev-vdW-DF2": 2.37, "RPBE": 2.19, "ωB97M-V on a cluster": 2.73}, {"member": "Si(111), with one F on each top Si atom; site 1; (*Si)₂SiF₂", "note": "Its own record lists a doubt. In the surface before the step F74 lies 1.7 Å under Si46, where it may not get directly from the gas.", "r²SCAN+rVV10": 2.5, "HSE06-D3(BJ)": 2.41, "rev-vdW-DF2": 2.05, "RPBE": 1.79}, {"member": "Si₀.₅Ge₀.₅(100)-(2×1), with one F on each dimer atom; site 1; (*Ge)₂GeF₂", "note": "Its own record lists a doubt.", "r²SCAN+rVV10": 1.55, "HSE06-D3(BJ)": 1.59, "rev-vdW-DF2": 1.16, "RPBE": 1.19}, {"member": "Si₀.₅Ge₀.₅(100)-(2×1), with one F on each dimer atom; site 2; (*Ge)(*Si)SiF₂", "note": "No path was found."}, {"member": "Si₀.₅Ge₀.₅(100)-(2×1), with one F on each dimer atom; site 3; (*Si)₂GeF₂", "note": "Its own record lists a doubt.", "r²SCAN+rVV10": 2.0, "HSE06-D3(BJ)": 2.1, "rev-vdW-DF2": 1.74, "RPBE": 1.82}, {"member": "Si₀.₅Ge₀.₅(100)-(2×1), with one F on each dimer atom; site 4; (*Ge)₂SiF₂", "note": "No path was found."}], "agreement": {"margin": 0.03, "all methods but RPBE and ωB97M-V on a cluster": {"on_each_member's_sign": {"agree": 4, "disagree": 0}, "on_each_pair's_order": {"agree": 6, "disagree": 0}}, "all methods": {"on_each_member's_sign": {"agree": 4, "disagree": 0}, "on_each_pair's_order": {"agree": 5, "disagree": 0, "too_close_to_tell": 1}}, "HSE06-D3(BJ) against r²SCAN+rVV10": {"on_each_member's_sign": {"agree": 4, "disagree": 0}, "on_each_pair's_order": {"agree": 6, "disagree": 0}, "mean_difference": -0.0025, "mean_absolute_difference_as_percent_of_the_mean_size": 3.2, "mean_absolute_difference_in_changes_between_members_as_percent_of_their_mean_size": 14.1}, "rev-vdW-DF2 against r²SCAN+rVV10": {"on_each_member's_sign": {"agree": 4, "disagree": 0}, "on_each_pair's_order": {"agree": 6, "disagree": 0}, "mean_difference": -0.425, "mean_absolute_difference_as_percent_of_the_mean_size": 18.8, "mean_absolute_difference_in_changes_between_members_as_percent_of_their_mean_size": 22.7}, "RPBE against r²SCAN+rVV10": {"on_each_member's_sign": {"agree": 4, "disagree": 0}, "on_each_pair's_order": {"agree": 5, "disagree": 0, "too_close_to_tell": 1}, "mean_difference": -0.508, "mean_absolute_difference_as_percent_of_the_mean_size": 22.5, "mean_absolute_difference_in_changes_between_members_as_percent_of_their_mean_size": 45.2}}}, {"quantity": "the largest rise on the whole way from the reactants to the products, any desorption included, in eV", "methods_and_checks": [{"for": ["Si(100)-(2×1), with one F on each dimer atom; site 1; (*Si)₂SiF₂"], "about": "Plane-wave PAW DFT on slabs in the DFT code, with no zero-point terms. A learned potential proposed the structures, r²SCAN+rVV10 converged them, and any other method is a single point on those. Against seven measured activation energies of eliminations from silanes, halodisilanes and germanes in the gas, r²SCAN+rVV10 with zero-point terms was off by 0.18 eV on average (8%), and missed our mark on the changes between like reactions (0.28 eV off, or about 100% of their mean size). On those molecules ωB97M-V (7%) and CCSD(T) (5%) met our marks. Taking SiF₂, SiCl₂, GeCl₂ or GeBr₂ out of a whole dimer on a perfect (100) terrace needed about twice the energy that their measured desorption temperatures imply (2.1 eV or 93% more, for an assumed prefactor of 10¹⁴ per second), which missed our mark, so a real face probably loses them by another route. RPBE has no dispersion term, so can put a state that dispersion binds, as it does a large adsorbed molecule, far too high. The methods' agreement is therefore also counted without it. A value “on a cluster” is a hybrid's on the slab, corrected to the named method on a cluster that is cut from it, and so isn't independent of that hybrid's."}, {"for": ["Si(111), with one F on each top Si atom; site 1; (*Si)₂SiF₂", "Si₀.₅Ge₀.₅(100)-(2×1), with one F on each dimer atom; site 1; (*Ge)₂GeF₂", "Si₀.₅Ge₀.₅(100)-(2×1), with one F on each dimer atom; site 2; (*Ge)(*Si)SiF₂", "Si₀.₅Ge₀.₅(100)-(2×1), with one F on each dimer atom; site 3; (*Si)₂GeF₂", "Si₀.₅Ge₀.₅(100)-(2×1), with one F on each dimer atom; site 4; (*Ge)₂SiF₂"], "about": "Plane-wave PAW DFT on slabs in the DFT code, with no zero-point terms. A learned potential proposed the structures, r²SCAN+rVV10 converged them, and any other method is a single point on those. Against seven measured activation energies of eliminations from silanes, halodisilanes and germanes in the gas, r²SCAN+rVV10 with zero-point terms was off by 0.18 eV on average (8%), and missed our mark on the changes between like reactions (0.28 eV off, or about 100% of their mean size). On those molecules ωB97M-V (7%) and CCSD(T) (5%) met our marks. Taking SiF₂, SiCl₂, GeCl₂ or GeBr₂ out of a whole dimer on a perfect (100) terrace needed about twice the energy that their measured desorption temperatures imply (2.1 eV or 93% more, for an assumed prefactor of 10¹⁴ per second), which missed our mark, so a real face probably loses them by another route. RPBE has no dispersion term, so can put a state that dispersion binds, as it does a large adsorbed molecule, far too high. The methods' agreement is therefore also counted without it."}], "members": [{"member": "Si(100)-(2×1), with one F on each dimer atom; site 1; (*Si)₂SiF₂", "note": "Its own record lists a doubt.", "r²SCAN+rVV10": 3.32, "HSE06-D3(BJ)": 3.28, "rev-vdW-DF2": 2.65, "RPBE": 2.19, "ωB97M-V on a cluster": 3.06}, {"member": "Si(111), with one F on each top Si atom; site 1; (*Si)₂SiF₂", "note": "Its own record lists a doubt. In the surface before the step F74 lies 1.7 Å under Si46, where it may not get directly from the gas.", "r²SCAN+rVV10": 2.76, "HSE06-D3(BJ)": 2.66, "rev-vdW-DF2": 2.1, "RPBE": 1.79}, {"member": "Si₀.₅Ge₀.₅(100)-(2×1), with one F on each dimer atom; site 1; (*Ge)₂GeF₂", "note": "Its own record lists a doubt.", "r²SCAN+rVV10": 2.25, "HSE06-D3(BJ)": 2.26, "rev-vdW-DF2": 1.45, "RPBE": 1.19}, {"member": "Si₀.₅Ge₀.₅(100)-(2×1), with one F on each dimer atom; site 2; (*Ge)(*Si)SiF₂", "note": "No path was found."}, {"member": "Si₀.₅Ge₀.₅(100)-(2×1), with one F on each dimer atom; site 3; (*Si)₂GeF₂", "note": "Its own record lists a doubt.", "r²SCAN+rVV10": 2.54, "HSE06-D3(BJ)": 2.53, "rev-vdW-DF2": 1.79, "RPBE": 1.82}, {"member": "Si₀.₅Ge₀.₅(100)-(2×1), with one F on each dimer atom; site 4; (*Ge)₂SiF₂", "note": "No path was found."}], "agreement": {"margin": 0.03, "all methods but RPBE and ωB97M-V on a cluster": {"on_each_member's_sign": {"agree": 4, "disagree": 0}, "on_each_pair's_order": {"agree": 6, "disagree": 0}}, "all methods": {"on_each_member's_sign": {"agree": 4, "disagree": 0}, "on_each_pair's_order": {"agree": 5, "disagree": 0, "too_close_to_tell": 1}}, "HSE06-D3(BJ) against r²SCAN+rVV10": {"on_each_member's_sign": {"agree": 4, "disagree": 0}, "on_each_pair's_order": {"agree": 6, "disagree": 0}, "mean_difference": -0.035, "mean_absolute_difference_as_percent_of_the_mean_size": 1.5, "mean_absolute_difference_in_changes_between_members_as_percent_of_their_mean_size": 10.5}, "rev-vdW-DF2 against r²SCAN+rVV10": {"on_each_member's_sign": {"agree": 4, "disagree": 0}, "on_each_pair's_order": {"agree": 6, "disagree": 0}, "mean_difference": -0.72, "mean_absolute_difference_as_percent_of_the_mean_size": 26.5, "mean_absolute_difference_in_changes_between_members_as_percent_of_their_mean_size": 14.6}, "RPBE against r²SCAN+rVV10": {"on_each_member's_sign": {"agree": 4, "disagree": 0}, "on_each_pair's_order": {"agree": 5, "disagree": 0, "too_close_to_tell": 1}, "mean_difference": -0.97, "mean_absolute_difference_as_percent_of_the_mean_size": 35.7, "mean_absolute_difference_in_changes_between_members_as_percent_of_their_mean_size": 38.5}}}, {"quantity": "the reaction energy, in eV", "methods_and_checks": [{"for": ["Si(100)-(2×1), with one F on each dimer atom; site 1; (*Si)₂SiF₂"], "about": "Plane-wave PAW DFT on slabs in the DFT code, with no zero-point terms. A learned potential proposed the structures, r²SCAN+rVV10 converged them, and any other method is a single point on those. Against seven measured activation energies of eliminations from silanes, halodisilanes and germanes in the gas, r²SCAN+rVV10 with zero-point terms was off by 0.18 eV on average (8%), and missed our mark on the changes between like reactions (0.28 eV off, or about 100% of their mean size). On those molecules ωB97M-V (7%) and CCSD(T) (5%) met our marks. Taking SiF₂, SiCl₂, GeCl₂ or GeBr₂ out of a whole dimer on a perfect (100) terrace needed about twice the energy that their measured desorption temperatures imply (2.1 eV or 93% more, for an assumed prefactor of 10¹⁴ per second), which missed our mark, so a real face probably loses them by another route. RPBE has no dispersion term, so can put a state that dispersion binds, as it does a large adsorbed molecule, far too high. The methods' agreement is therefore also counted without it. A value “on a cluster” is a hybrid's on the slab, corrected to the named method on a cluster that is cut from it, and so isn't independent of that hybrid's."}, {"for": ["Si(111), with one F on each top Si atom; site 1; (*Si)₂SiF₂", "Si₀.₅Ge₀.₅(100)-(2×1), with one F on each dimer atom; site 1; (*Ge)₂GeF₂", "Si₀.₅Ge₀.₅(100)-(2×1), with one F on each dimer atom; site 2; (*Ge)(*Si)SiF₂", "Si₀.₅Ge₀.₅(100)-(2×1), with one F on each dimer atom; site 3; (*Si)₂GeF₂", "Si₀.₅Ge₀.₅(100)-(2×1), with one F on each dimer atom; site 4; (*Ge)₂SiF₂"], "about": "Plane-wave PAW DFT on slabs in the DFT code, with no zero-point terms. A learned potential proposed the structures, r²SCAN+rVV10 converged them, and any other method is a single point on those. Against seven measured activation energies of eliminations from silanes, halodisilanes and germanes in the gas, r²SCAN+rVV10 with zero-point terms was off by 0.18 eV on average (8%), and missed our mark on the changes between like reactions (0.28 eV off, or about 100% of their mean size). On those molecules ωB97M-V (7%) and CCSD(T) (5%) met our marks. Taking SiF₂, SiCl₂, GeCl₂ or GeBr₂ out of a whole dimer on a perfect (100) terrace needed about twice the energy that their measured desorption temperatures imply (2.1 eV or 93% more, for an assumed prefactor of 10¹⁴ per second), which missed our mark, so a real face probably loses them by another route. RPBE has no dispersion term, so can put a state that dispersion binds, as it does a large adsorbed molecule, far too high. The methods' agreement is therefore also counted without it."}], "members": [{"member": "Si(100)-(2×1), with one F on each dimer atom; site 1; (*Si)₂SiF₂", "note": "Its own record lists a doubt.", "r²SCAN+rVV10": 3.32, "HSE06-D3(BJ)": 3.28, "rev-vdW-DF2": 2.65, "RPBE": 1.97, "ωB97M-V on a cluster": 3.06}, {"member": "Si(111), with one F on each top Si atom; site 1; (*Si)₂SiF₂", "note": "Its own record lists a doubt. In the surface before the step F74 lies 1.7 Å under Si46, where it may not get directly from the gas.", "r²SCAN+rVV10": 2.76, "HSE06-D3(BJ)": 2.66, "rev-vdW-DF2": 2.1, "RPBE": 1.32}, {"member": "Si₀.₅Ge₀.₅(100)-(2×1), with one F on each dimer atom; site 1; (*Ge)₂GeF₂", "note": "Its own record lists a doubt.", "r²SCAN+rVV10": 2.25, "HSE06-D3(BJ)": 2.26, "rev-vdW-DF2": 1.45, "RPBE": 0.67}, {"member": "Si₀.₅Ge₀.₅(100)-(2×1), with one F on each dimer atom; site 2; (*Ge)(*Si)SiF₂", "note": "Its own record lists a doubt.", "r²SCAN+rVV10": 3.28, "HSE06-D3(BJ)": 3.26, "rev-vdW-DF2": 2.51, "RPBE": 1.84}, {"member": "Si₀.₅Ge₀.₅(100)-(2×1), with one F on each dimer atom; site 3; (*Si)₂GeF₂", "note": "Its own record lists a doubt.", "r²SCAN+rVV10": 2.54, "HSE06-D3(BJ)": 2.53, "rev-vdW-DF2": 1.79, "RPBE": 1.06}, {"member": "Si₀.₅Ge₀.₅(100)-(2×1), with one F on each dimer atom; site 4; (*Ge)₂SiF₂", "note": "Its own record lists a doubt.", "r²SCAN+rVV10": 2.88, "HSE06-D3(BJ)": 2.88, "rev-vdW-DF2": 2.04, "RPBE": 1.33}], "agreement": {"margin": 0.03, "all methods but RPBE and ωB97M-V on a cluster": {"on_each_member's_sign": {"agree": 6, "disagree": 0}, "on_each_pair's_order": {"agree": 13, "disagree": 1, "too_close_to_tell": 1}}, "all methods": {"on_each_member's_sign": {"agree": 6, "disagree": 0}, "on_each_pair's_order": {"agree": 13, "disagree": 1, "too_close_to_tell": 1}}, "HSE06-D3(BJ) against r²SCAN+rVV10": {"on_each_member's_sign": {"agree": 6, "disagree": 0}, "on_each_pair's_order": {"agree": 14, "disagree": 0, "too_close_to_tell": 1}, "mean_difference": -0.0267, "mean_absolute_difference_as_percent_of_the_mean_size": 1.1, "mean_absolute_difference_in_changes_between_members_as_percent_of_their_mean_size": 8.8}, "rev-vdW-DF2 against r²SCAN+rVV10": {"on_each_member's_sign": {"agree": 6, "disagree": 0}, "on_each_pair's_order": {"agree": 14, "disagree": 1}, "mean_difference": -0.748, "mean_absolute_difference_as_percent_of_the_mean_size": 26.4, "mean_absolute_difference_in_changes_between_members_as_percent_of_their_mean_size": 17.0}, "RPBE against r²SCAN+rVV10": {"on_each_member's_sign": {"agree": 6, "disagree": 0}, "on_each_pair's_order": {"agree": 14, "disagree": 0, "too_close_to_tell": 1}, "mean_difference": -1.47, "mean_absolute_difference_as_percent_of_the_mean_size": 51.9, "mean_absolute_difference_in_changes_between_members_as_percent_of_their_mean_size": 19.8}}}]}